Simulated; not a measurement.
{"formula": "Ti6NiIn2", "space_group": "P-62m", "property": "magnetic moments under pressure", "method": {"name": "r²SCAN, from cells of slightly less and more volume with the shape and atoms relaxed, at 0 K", "program": "dft", "known_error": "In our tests of r²SCAN on three strongly magnetic metals, the net moment's fall with pressure was within 12% of the measured one in two of them, but three times too small in YFe₂, and in 29 crystals whose d ln m/d ln V was 1 or more, another meta-GGA found no magnetic order in half, and typically differed by a factor of two in the rest."}, "notes": ["The remaining notes are on the crystal's structure and ground state.", "r²SCAN can give a metal moments that are too large, or that the real one lacks, and can choose the wrong order."], "caution": "The crystal's structure or ground state is in some doubt; see the notes after the results.", "structure": {"cell": {"a": 7.612, "c": 3.182}, "sites": [["Ti", "3f", 0.3772, 0, 0], ["Ti", "3g", 0.7559, 0, 0.5], ["Ni", "1a", 0, 0, 0], ["In", "2d", "1/3", "2/3", 0.5]], "relaxed_in": "r²SCAN", "starting_structure": "a guess, made by putting other elements into a known structure and scaling its cell"}, "values": {"log_moment_slope_with_log_volume": 1.83, "hydrostatic_bulk_modulus_GPa": 110}, "ground_state": {"method": "r²SCAN", "program": "dft", "energy_above_hull_meV_per_atom": 37, "magnetic_order": "antiferromagnetic"}, "notes_on_the_results": {"notes": ["With 2% less and more volume (steps of 0.02 in ln V), and the shape and atoms relaxed, in the same magnetic order, the pressure changes by +2.30 and −2.10 GPa, which is a bulk modulus of 110 GPa. Each 1% of volume changes a by 0.31% and c by 0.38%.", "The integral of the spin density's size, which is 0.57 μB per atom, changes by −3.67% when squeezed and by +3.66% when stretched, so d ln m/d ln V is 1.83.", "The remaining notes are on the crystal's structure and ground state.", "In its magnetic order, a distortion shifts atoms by up to 0.01 Å, which is averaged out in the structure that is given."]}, "run_times": {"this_property": ["r²SCAN relaxation in a fixed cell, 6 runs (18 atoms, 288 k-points, spin-polarised): from 53 s (1 step) to 6.4 min (4 steps) on 16 vCPUs, summing to 17 min."]}}